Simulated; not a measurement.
{"conductor": "Mo (bcc)", "space_group": "Im-3m (229)", "shape": "a free-standing wire along [111]", "atoms_in_the_bare_cut's_repeat": "Mo37", "nominal_diameter_nm_at_r²SCAN's_lattice": 1.64, "series": ["The wires of Mo (bcc) along [111]"], "about": "The ballistic conductance counts the channels that are open along the current, with the atoms at rest. It's the most that this perfect periodic structure could pass, with ideal contacts, and isn't a resistivity: a real line conducts far less once it's longer than a mean free path, and roughness can scatter its surface's states most.", "method": "Plane-wave PAW DFT in VASP, in r²SCAN, PBEsol, RPBE and PBEsol+SOC, at 450 eV, with the datasets Mo_pv, about 11 Å of vacuum and no dipole correction. The structure is r²SCAN's, and in PBEsol and RPBE it's scaled evenly to that method's own bulk volume, without being relaxed again. PBEsol+SOC adds spin–orbit coupling to PBEsol's converged potential, without further self-consistency. The self-consistent run, which gives the work function, has a Gaussian smearing of 0.06 eV, and k-points that span 60 Å or more. In its fixed potential we took the bands and their slopes at 68 k-points in r²SCAN, on a mesh that is 3 times as fine near the Fermi level. Our own script then continued each level linearly across its cell of that mesh, found the chemical potential at 300 K, and averaged the number of open channels over the electrons' energies. The bulk's values are calculated likewise, along the same direction. The nominal diameter and cross-section are those of a cylinder that holds the conductor's atoms at the bulk's mean volume for an atom. The excess energy is at 0 K, over as much of the bulk crystal as its atoms make. 1 fΩ m² is 10⁻¹⁵ Ω m², and one quantum is 77.5 µS.", "structure_found_by": "Of the round cuts of about this diameter through the crystal, we took the one that breaks the fewest bonds for its girth, by a count of bonds and not by DFT. It keeps r²SCAN's bulk lattice along its axis, in the shortest repeat. PBEsol relaxed all its atoms, both as cut and from a shaken start with no symmetry. The shaken one ended no lower, to within 10 meV, so r²SCAN then relaxed the other. Longer repeats and other packings weren't searched, so it needn't be the lowest form, and a real wire might reconstruct or break up. r²SCAN's relaxation has 0.1 eV of smearing, and k-points that span 40 Å or more. With those it also tried a start with parallel moments and one with mixed signs. No moment of 0.1 μB stayed that lowers the cell by 3 meV, so the final runs start with no spin.", "tests": "Our sums gave free electrons' exact conductance within 1% in one, two and three dimensions, but they can miscount at a node or a small gap, usually upwards, unless the mesh there is very fine. Several metals' bulk conductances are within about 1% of those that a second code, our DFT code, gave by another method, and CoSi's and CuAl2's within 3%. A finer mesh moved most tested bulks' by at most about 1%. In six wires, of Cu, Ru, Mo, NiAl, CoSi and NbAs, a cutoff of 600 eV, 5 Å more vacuum or denser k-points in the self-consistent run moved r²SCAN's conductance by at most 1.3%, its excess energy by 0.2% and its work function by 0.09 eV (2%). Two other settings matter more. ", "lab_check": "The conductance hasn't been checked against measurements. The work functions missed our check, on 24 clean faces of ten elements, in films of 1.5 nm or more, against Derry, Kern and Worth's recommended values (as arXiv:1902.07811 quotes them). On average r²SCAN's were 0.28 eV (5.9%) off, PBEsol's 0.20 eV (4.2%) and RPBE's 0.41 eV (8.7%), mostly too low, where our mark was 5%. Their changes between faces were 38 to 43% off, against a mark of 35%, though about 89% had the right sign.", "results": {"r²SCAN": {"ballistic_conductance_along": {"[111]": {"in_quanta_of_2e2_over_h": 36.0, "per_area_of_the_cross_section_per_fOhm_m2": 1.31, "the_bulk's_per_fOhm_m2": 1.2, "over_the_bulk's": 1.09, "quanta_with_the_chemical_potential_shifted_by_eV": {"-0.2": 33.5, "-0.1": 34.7, "+0.1": 35.6, "+0.2": 40.2}, "conductivity_over_the_bulk's_if_all_states_had_one_lifetime": 0.767}}, "density_of_states_at_the_chemical_potential_per_eV_and_atom_of_the_conductor": 0.789, "the_bulk's_density_of_states": 0.543, "work_function_eV": 4.39, "excess_energy_eV_per_atom": 0.758, "excess_energy_per_nominal_surface_J_m2": 3.18}, "PBEsol": {"lengths_scaled_by": 0.992, "ballistic_conductance_along": {"[111]": {"in_quanta_of_2e2_over_h": 36.8, "per_area_of_the_cross_section_per_fOhm_m2": 1.36, "the_bulk's_per_fOhm_m2": 1.29, "over_the_bulk's": 1.06, "quanta_with_the_chemical_potential_shifted_by_eV": {"-0.2": 33.9, "-0.1": 36.2, "+0.1": 37.1, "+0.2": 42.0}, "conductivity_over_the_bulk's_if_all_states_had_one_lifetime": 0.742}}, "density_of_states_at_the_chemical_potential_per_eV_and_atom_of_the_conductor": 0.788, "the_bulk's_density_of_states": 0.584, "work_function_eV": 4.45, "excess_energy_eV_per_atom": 0.771, "excess_energy_per_nominal_surface_J_m2": 3.29}, "RPBE": {"lengths_scaled_by": 1.0062, "ballistic_conductance_along": {"[111]": {"in_quanta_of_2e2_over_h": 36.5, "per_area_of_the_cross_section_per_fOhm_m2": 1.31, "the_bulk's_per_fOhm_m2": 1.22, "over_the_bulk's": 1.08, "quanta_with_the_chemical_potential_shifted_by_eV": {"-0.2": 33.3, "-0.1": 35.1, "+0.1": 36.8, "+0.2": 41.4}, "conductivity_over_the_bulk's_if_all_states_had_one_lifetime": 0.746}}, "density_of_states_at_the_chemical_potential_per_eV_and_atom_of_the_conductor": 0.854, "the_bulk's_density_of_states": 0.602, "work_function_eV": 4.2, "excess_energy_eV_per_atom": 0.666, "excess_energy_per_nominal_surface_J_m2": 2.76}, "PBEsol+SOC": {"lengths_scaled_by": 0.992, "ballistic_conductance_along": {"[111]": {"in_quanta_of_2e2_over_h": 36.5, "per_area_of_the_cross_section_per_fOhm_m2": 1.35, "the_bulk's_per_fOhm_m2": 1.28, "over_the_bulk's": 1.06, "quanta_with_the_chemical_potential_shifted_by_eV": {"-0.2": 33.3, "-0.1": 34.8, "+0.1": 36.1, "+0.2": 41.1}, "conductivity_over_the_bulk's_if_all_states_had_one_lifetime": 0.719}}, "density_of_states_at_the_chemical_potential_per_eV_and_atom_of_the_conductor": 0.809, "the_bulk's_density_of_states": 0.583}}, "agreement_on_the_conductance_per_area": {"[111]": {"range_across_methods_as_percent_of_their_mean": 4, "it_is": "above the bulk's in every method"}}, "inside_the_wire": {"about": "In r²SCAN. The shares of the conductance along [111] weigh each state by its projections on the atoms' spheres, which favour d orbitals.", "a_bond_joins_atoms_of_the_ideal_cut_within_A": 3.28, "percent_of_the_bulk's_bonds_lost": 16, "mean_change_in_a_bond's_length_percent": -1.4, "widest_distance_across_between_nuclei_A": 15.0, "percent_of_atoms_that_lost_a_bond": 49, "percent_of_the_conductance_on_those": 65}, "structure_in_r²SCAN": {"repeat_A": [[2.7315, 0.0, 0.0]], "currents'_directions": {"[111]": [1.0, 0.0, 0.0]}, "atoms_A": [["Mo", 0.0, 6.625, 11.475], ["Mo", 1.805, 7.897, 13.678], ["Mo", 0.927, 9.169, 11.475], ["Mo", 1.805, 7.897, 9.272], ["Mo", 1.805, 4.082, 11.475], ["Mo", 0.927, 5.353, 9.272], ["Mo", 0.927, 5.353, 13.678], ["Mo", 0.0, 10.496, 13.71], ["Mo", 0.0, 6.625, 15.945], ["Mo", 0.0, 6.625, 7.005], ["Mo", 0.0, 2.754, 9.24], ["Mo", 0.0, 10.496, 9.24], ["Mo", 0.0, 2.754, 13.71], ["Mo", 0.896, 9.187, 15.912], ["Mo", 1.835, 11.748, 11.475], ["Mo", 0.896, 9.187, 7.038], ["Mo", 1.835, 4.063, 7.038], ["Mo", 1.835, 4.063, 15.912], ["Mo", 0.896, 1.502, 11.475], ["Mo", 1.859, 7.889, 18.069], ["Mo", 0.872, 5.361, 18.069], ["Mo", 1.859, 7.889, 4.881], ["Mo", 0.872, 5.361, 4.881], ["Mo", 1.859, 11.703, 15.867], ["Mo", 1.859, 11.703, 7.083], ["Mo", 0.872, 1.547, 15.867], ["Mo", 1.859, 0.282, 13.677], ["Mo", 1.859, 0.282, 9.273], ["Mo", 0.872, 1.547, 7.083], ["Mo", 0.872, 12.967, 13.677], ["Mo", 0.872, 12.967, 9.273], ["Mo", -0.004, 10.365, 17.952], ["Mo", 0.004, 14.104, 11.475], ["Mo", 0.004, 2.885, 17.952], ["Mo", -0.004, 10.365, 4.997], ["Mo", -0.004, -0.854, 11.475], ["Mo", 0.004, 2.885, 4.998]]}, "run_times": ["r²SCAN relaxation of a bulk crystal, in VASP, 2 runs (1 atoms): 13 to 24 s each on 16 vCPUs (AMD EPYC).", "r²SCAN bands of a bulk crystal, in VASP (1 atoms): 185 s on 16 vCPUs (AMD EPYC).", "PBEsol relaxation of a bulk crystal, in VASP, 2 runs (1 atoms): 6 to 12 s each on 16 vCPUs (AMD EPYC).", "PBEsol bands of a bulk crystal, in VASP (1 atoms): 104 s on 16 vCPUs (AMD EPYC).", "RPBE relaxation of a bulk crystal, in VASP, 2 runs (1 atoms): 9 to 10 s each on 16 vCPUs (AMD EPYC).", "RPBE bands of a bulk crystal, in VASP (1 atoms): 79 s on 16 vCPUs (AMD EPYC).", "PBEsol bands with spin–orbit coupling of a bulk crystal, in VASP (1 atoms): 336 s on 16 vCPUs (AMD EPYC).", "PBEsol relaxation of a wire, in VASP, 2 runs (37 atoms): 2,071 to 3,034 s each on 32 vCPUs (AMD EPYC, Intel Xeon).", "r²SCAN relaxation of a wire, in VASP (37 atoms): 2,080 s on 32 vCPUs (AMD EPYC).", "r²SCAN single point of a wire, in VASP, 2 runs (37 atoms): 1,415 to 2,388 s each on 32 vCPUs (AMD EPYC).", "r²SCAN bands of a wire, in VASP (37 atoms): 4,484 s on 32 vCPUs (AMD EPYC).", "r²SCAN single point of a bulk crystal, in VASP (1 atoms): 33 s on 16 vCPUs (AMD EPYC).", "PBEsol bands of a wire, in VASP (37 atoms): 4,836 s on 32 vCPUs (AMD EPYC).", "PBEsol single point of a bulk crystal, in VASP (1 atoms): 22 s on 16 vCPUs (Intel Xeon).", "RPBE bands of a wire, in VASP (37 atoms): 4,138 s on 32 vCPUs (Intel Xeon).", "RPBE single point of a bulk crystal, in VASP (1 atoms): 19 s on 16 vCPUs (AMD EPYC).", "PBEsol bands with spin–orbit coupling of a wire, in VASP (37 atoms): 25,306 s on 32 vCPUs (AMD EPYC)."]}